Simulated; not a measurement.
{"formula": "Sc4AuS2", "space_group": "Cmcm", "property": "Bader charges", "method": {"name": "r²SCAN, with Bader's analysis of the density", "program": "our DFT code", "known_error": "In our tests on over 100 crystals, our DFT code's and VASP's mean charges of an element differed by 0.01 e in the median, and by about 0.3 e at most, in perchlorates, where our DFT code's match a calculation with all the electrons."}, "notes": ["Sites are numbered by element in the order of the structure's list, and are given only where an element's atoms differ by 0.05 e or more.", "A Bader charge is not an oxidation state: in a salt it's usually smaller, and in an alloy it also counts how the atoms share the space.", "Our own script averages the atoms' charges, and gives any maximum of the density on a bond between two like atoms of a non-metal or metalloid to those atoms.", "Electrons between the atoms, as in an electride, count as an atom's unless the density has a maximum there.", "The values leave out spin–orbit coupling."], "values": {"mean_charges_e": {"Sc": 1.47, "Au": -2.48, "S": -1.7}, "charges_of_unlike_sites_e": {"Sc1": 1.58, "Sc2": 1.48, "Sc3": 1.41}, "mean_basin_volumes_Å3": {"Sc": 12.8, "Au": 37.0, "S": 24.9}}, "structure": {"cell": {"a": 3.63, "b": 12.026, "c": 12.653}, "sites": [["Sc", "4a", 0, 0, 0], ["Sc", "4c", 0, 0.4348, 0.25], ["Sc", "8f", 0, 0.2739, 0.6221], ["Au", "4c", 0, 0.1095, 0.25], ["S", "8f", 0, 0.3633, 0.0594]], "relaxed_in": "r²SCAN", "starting_structure": "a calculated one from the Alexandria database"}, "ground_state": {"method": "r²SCAN", "program": "our DFT code", "energy_above_hull_meV_per_atom": 12, "magnetic_order": "none"}, "run_times": {"this_property": ["Our DFT code, r²SCAN single point with Bader charges (14 atoms, 324 k-points): 14 s on 16 vCPUs (AMD EPYC)."]}}